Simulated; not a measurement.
{"formula": "Ag2TeO3", "space_group": "P2_1/c", "property": "surface energy and band edges", "of": {"face": "(1 0 0)", "termination": "Ag2O, with TeO at 0.12 Å beneath it as cut"}, "method": {"name": "r²SCAN on a slab, with HSE06 for the band edges that are marked so", "program": "dft", "known_error": "In our tests on ten faces, ionisation energies were on average 0.4 eV off in HSE06 and 0.8 in r²SCAN, and up to 1.1 and 1.7 too low (MgO), and seven faces' affinities 0.3 and 0.4 eV off on average, and up to 0.9 and 1.2; the surface energy is untested."}, "notes": ["The slab is bare and stoichiometric. A learned potential (PET-OMat) chose its cut and starting positions, from which r²SCAN relaxed it, with its middle held. A reconstruction may have been missed.", "The values leave out spin–orbit coupling.", "The remaining notes are on the crystal's structure and ground state.", "r²SCAN puts Cu's and Ag's filled d levels too high, so such a compound's gap is typically 0.8 to 1.5 eV too narrow, and can close."], "values": {"surface_energy_J_per_m2": 0.28, "ionisation_energy_eV": 5.21, "electron_affinity_eV": 3.17, "ionisation_energy_hse06_eV": 5.89, "electron_affinity_hse06_eV": 2.77, "gap_at_face_eV": 2.04, "tensile_surface_stress_averaged_over_directions_N_per_m": 0.3, "outer_atoms_move_out_from_slab_middle_A": {"Ag": -0.32, "O": 0.05}}, "structure": {"cell": {"a": 4.912, "b": 10.467, "c": 7.149, "beta": 93.43}, "sites": [["Ag", "4e", 0.2635, 0.0737, 0.3861], ["Ag", "4e", 0.2625, 0.7521, 0.8867], ["Te", "4e", 0.2427, 0.0978, 0.8642], ["O", "4e", 0.1409, 0.611, 0.6277], ["O", "4e", 0.2424, 0.531, 0.1799], ["O", "4e", 0.2753, 0.2377, 0.6997]], "relaxed_in": "r²SCAN", "starting_structure": "a measured one from the Crystallography Open Database", "slab": {"atoms": 120, "thickness_A": 24.5, "surface_cell": {"a": 7.15, "b": 10.47, "gamma": 90.0}}}, "ground_state": {"method": "r²SCAN", "program": "dft", "energy_above_hull_meV_per_atom": 32, "magnetic_order": "none"}, "notes_on_the_results": {"notes": ["The cut breaks 10.7 Ag–O (2.39 to 2.54 Å) bonds per nm², besides 2.7 Ag–Ag (3.16 Å) contacts, for the two new faces together."]}, "run_times": {"this_property": ["The learned potential PET-OMat, first guess at the structure, which DFT may not use (24 atoms): 12 s on 4 vCPUs (AMD EPYC).", "The learned potential PET-OMat, screening and relaxations of candidate slabs, 3 runs (at most 128 atoms): from 3.6 min (1 face) to 16 min (16 faces) on 16 vCPUs, summing to 24 min.", "r²SCAN relaxation in a fixed cell (72 atoms, 6 k-points, cell with vacuum, 10 steps): 52 s on 16 vCPUs (AMD EPYC).", "r²SCAN single point, 4 runs: from 21 s (24 atoms, 30 k-points) to 2.4 min (72 atoms, 6 k-points, cell with vacuum) on 4 vCPUs (Intel Xeon), summing to 3.6 min.", "r²SCAN relaxation in a fixed cell, 6 runs (cell with vacuum): from 51 s (48 atoms, 8 k-points, 8 steps) to 3.8 min (72 atoms, 8 k-points, 16 steps) on 16 vCPUs, summing to 13 min.", "r²SCAN single point, 8 runs (cell with vacuum): from 12 s (48 atoms, 6 k-points) to 77 s (120 atoms, 6 k-points) on 16 vCPUs, summing to 4.2 min.", "r²SCAN single point (48 atoms, 3 k-points, cell with vacuum): 42 s on 4 vCPUs (Intel Xeon).", "r²SCAN single point with band energies, 3 runs (cell with vacuum): from 2.4 min (72 atoms, 10 k-points, bands at 22 k-points) to 2.6 min (120 atoms, 6 k-points, bands at 14 k-points) on 16 vCPUs (Intel Xeon), summing to 7.6 min.", "r²SCAN single point with band energies, 2 runs (24 atoms, bands at 1 k-point): 27 s (24 k-points) and 36 s (45 k-points) on 4 vCPUs (Intel Xeon).", "HSE06 single point with band energies (24 atoms, 45 k-points, bands at 1 k-point): 70 s on 16 vCPUs (AMD EPYC).", "HSE06 single point, 3 runs (cell with vacuum): from 55 s (48 atoms, 6 k-points) to 3.5 min (72 atoms, 4 k-points) on 16 vCPUs, summing to 5.8 min.", "Together these used 15 vCPU-hours.", "These runs were for 4 cuts of its faces together."]}}